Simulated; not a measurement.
{"formula": "KPrPdO3", "space_group": "C2/m", "property": "band gap under pressure", "method": {"name": "r²SCAN, from cells of slightly less and more volume with the shape and atoms relaxed, at 0 K", "program": "our DFT code", "known_error": "In our tests of r²SCAN on nine mostly stiff crystals without moments, the gap's dE/d ln V was on average 1.0 eV from the measured one and its dE/dP 7 meV per GPa, though a soft crystal's error per GPa can be many times that; none of those tests used our PAW files with 4f in the core."}, "notes": ["With 4f held in the core, the band edges are those of the other electrons, and the real crystal may have a 4f level between them.", "The remaining notes are on the crystal's structure and ground state.", "Pr is calculated as trivalent, with its 4f electrons held in the core, so their moment and levels are left out. Its PAW file is pslibrary's, regenerated with an added f projector that was set by agreement with VASP.", "Pr's filled 4f level can really lie above the anions' bands, and narrow the gap greatly."], "caution": "Some of these results are doubtful; see the notes after them.", "values": {"gap_slope_with_pressure_meV_per_GPa": 5.0, "gap_slope_with_log_volume_eV": -0.35, "least_direct_gap_slope_with_log_volume_eV": -0.81, "hydrostatic_bulk_modulus_GPa": 69.6}, "structure": {"cell": {"a": 13.348, "b": 3.966, "c": 7.435, "beta": 105.3}, "sites": [["K", "4i", 0.1425, 0, 0.0652], ["Pr", "4i", 0.1495, 0, 0.5806], ["Pd", "4i", 0.4939, 0, 0.7279], ["O", "4i", 0.0064, 0, 0.3028], ["O", "4i", 0.3332, 0, 0.6359], ["O", "4i", 0.3484, 0, 0.2157]], "relaxed_in": "r²SCAN", "starting_structure": "a measured one from the Crystallography Open Database"}, "ground_state": {"method": "r²SCAN", "program": "our DFT code", "energy_above_hull_meV_per_atom": 0, "band_gap_eV": 0.83, "magnetic_order_without_4f_moments": "none"}, "notes_on_the_results": {"notes": ["With 2% less and more volume (steps of 0.02 in ln V), and the shape and atoms relaxed, the pressure changes by +1.46 and −1.32 GPa, which is a bulk modulus of 69.6 GPa. Each 1% of volume changes a by 0.17%, b by 0.14% and c by 0.69%, and the angles too.", "The r²SCAN gap changes by +7 meV when squeezed and by −7 meV when stretched, so dE/d ln V is −0.35 eV and dE/dP is 5.0 meV per GPa.", "The least direct gap changes by +16 meV when squeezed and by −17 meV when stretched, so its dE/d ln V is −0.81 eV and its dE/dP is 11.6 meV per GPa.", "A slope of under 1 eV in the volume is within the method's error, so even its sign is unsure.", "The remaining notes are on the crystal's structure and ground state.", "In our tests on compounds of Rh, Ir, Pd, Pt or Au with oxygen or a halogen, so narrow a gap in r²SCAN was typically 45 to 65% narrower than HSE06's, which may itself be too wide."]}, "run_times": {"this_property": ["Our DFT code, r²SCAN relaxation in a fixed cell, 7 runs (12 atoms, 225 k-points): from 13 s (2 steps) to 25 s (6 steps) on 16 vCPUs (AMD EPYC), summing to 2.4 min.", "Our DFT code, r²SCAN single point with band energies, 3 runs (12 atoms): from 7 s to 10 s (both of those: 128 k-points, bands at 65 k-points) on 16 vCPUs (AMD EPYC), summing to 26 s.", "Together these used 45 vCPU-minutes."]}}